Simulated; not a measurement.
{"formula": "MgZn2Ga", "space_group": "Cmcm", "property": "relaxed structure and formation energy", "method": {"name": "r²SCAN", "program": "dft", "known_error": "On alloys and other crystals with few anions or none in our tests, it missed measured formation enthalpies by 0.05 eV per atom and volumes by 1.5% on average. Its competing phases and elements may have used any of our builds. Put on one zero, their energies agreed within 0.13 meV per atom in nine of ten, but about one magnetic run in fifty ended in another state."}, "notes": ["A learned potential took the relaxation's first steps, and DFT finished it. No distortion of lower symmetry was looked for, except any that an order of spins or orbitals brings, so the crystal may be unstable against one.", "The hull is built from a list of measured and predicted phases of these elements, in the same method. Most of those were relaxed by a learned potential and then loosely by DFT, which in a few left the potential's cell as it was.", "The states at the Fermi level are averaged over about 0.1 eV.", "The formation energy is relative to hcp Mg, hcp Zn and α-Ga.", "Our list of phases has no other structure of this formula, so none was compared."], "structure": {"cell": {"a": 4.107, "b": 9.558, "c": 6.828}, "sites": [["Mg", "4c", 0, 0.072, 0.25], ["Zn", "8f", 0, 0.3737, 0.0574], ["Ga", "4c", 0, 0.7806, 0.25]], "relaxed_in": "r²SCAN", "before_relaxation": {"source": "a calculated one from the Alexandria database", "space_group": "Cmcm", "cell": {"a": 4.158, "b": 9.8, "c": 6.867}, "sites": [["Mg", "4c", 0, 0.0717, 0.25], ["Zn", "8f", 0, 0.3751, 0.0569], ["Ga", "4c", 0, 0.781, 0.25]]}}, "values": {"formation_energy_eV_per_atom": -0.094, "energy_above_hull_meV_per_atom": 31, "cohesive_energy_eV_per_atom": 1.97, "band_gap_eV": 0.0, "states_at_fermi_level_per_eV_per_atom": 0.18, "unenhanced_sommerfeld_coefficient_mJ_per_K2_per_mol_of_atoms": 0.42, "density_g_per_cm3": 5.57, "volume_Å3_per_atom": 16.75, "magnetic_order": "none", "dimensions_of_bonding": 3, "is_polar": false, "nearest_neighbours_Å": {"Zn–Zn": 2.54, "Zn–Ga": 2.57, "Mg–Ga": 2.79}, "neighbours": {"Mg": "3 Ga (1 at 2.79 and 2 at 2.86 Å) and 10 Zn (4 at 2.98, 4 at 3.09 and 2 at 3.17 Å)", "Zn": "2 Zn at 2.54 and 2.63 Å, 3 Ga (1 at 2.57 and 2 at 2.60 Å) and 5 Mg (2 at 2.98, 2 at 3.09 and 1 at 3.17 Å)", "Ga": "6 Zn (2 at 2.57 and 4 at 2.60 Å) and 3 Mg (1 at 2.79 and 2 at 2.86 Å)"}, "shortest_distances_of_other_pairs_Å": {"Mg–Mg": 3.68}, "lowest_mixture_of_other_formulas": [{"formula": "Mg2Zn11", "space_group": "Pm-3", "share_of_atoms": 0.371, "formation_energy_eV_per_atom": -0.084, "structure_is_from": "the Materials Project"}, {"formula": "Mg2Ga5", "space_group": "I4/mmm", "share_of_atoms": 0.35, "formation_energy_eV_per_atom": -0.137, "structure_is_from": "the Materials Project"}, {"formula": "MgZn2", "space_group": "P6_3/mmc", "share_of_atoms": 0.279, "formation_energy_eV_per_atom": -0.165, "structure_is_from": "the Materials Project"}], "energy_above_that_mixture_meV_per_atom": 31}, "notes_on_the_results": {"notes": ["The relaxed crystal is itself among the listed phases, one from Alexandria.", "No lower state came from starting with parallel spins."]}, "run_times": {"relaxation_and_ground_state": ["The learned potential PET-MAD, first guess at the structure, which DFT may not use (8 atoms): 16 s on 4 vCPUs (Intel Xeon).", "r²SCAN single point, 5 runs (8 atoms): from 8 s (72 k-points, spin-polarised) to 16 s (800 k-points) on 4 vCPUs (AMD EPYC), summing to 55 s.", "r²SCAN relaxation, 2 runs (8 atoms, 5 steps): 5 s (288 k-points) and 12 s (800 k-points) on 16 vCPUs (AMD EPYC).", "r²SCAN single point with band energies (8 atoms, 320 k-points, bands at 286 k-points): 9 s on 16 vCPUs (AMD EPYC).", "Together these used 12 vCPU-minutes."]}}